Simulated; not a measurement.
{"material": "Fd-3m LaNi₂(110) on P4/mmm TiAlN₂(001) [rock salt (100)]", "family": "joints between two conductors", "design": {"substrate": "TiAlN2", "film": "LaNi2", "fit": 1}, "method": "One abrupt interface between two stoichiometric slabs in vacuum, at 0 K, with the film strained to the substrate. Indices are on the axes of each space group's standard setting. Each crystal was relaxed beforehand in r²SCAN+rVV10 in VASP. The learned potential PET-MAD ranked its faces and endings, and with D3 chose the arrangement, and but for magnetic metals and some other magnets set the film's thinning and inner displacements and each slab's far face, which DFT holds as they are. r²SCAN+rVV10 in our DFT code (PAW, 480 eV, dipole correction) relaxed up to 6 Å on each side of the interface, and the same atoms of each slab alone, for up to three pairs of endings. The values are those of the pair with the highest work of separation less the cost of its two cuts, which is the potential's less what the bare slabs gain in DFT.", "check_against_measurements": {"summary": "The works were compared with published values for 30 pairs. The 6 pairs of solid elements, whose values rest on estimated surface energies, were 0.27 J/m² off (root mean square), but the 24 of a metal on a carbide, nitride or boride, mostly measured as liquid drops and then raised by 28% (the median by which the solid metals' calculated surface energies exceed their liquids' measured surface tensions), were 1.3 J/m² too high on average, and their differences hardly beat predicting none (1.15 against 1.26 J/m²). The work functions of 41 faces, nearly all of elements, were 0.31 eV off, and 0.11 eV too low on average. Works between other compounds, and the distance, are unchecked. About a fifth of the library was added after this comparison: most of its magnets, ordered alloys and semimetals, every crystal of over 24 atoms, and those with Pr, Nd or a noble gas.", "properties": {"work of separation": {"bar": "missed, with an error in a change of 1.18 J/m², against a bar of 0.45 and 1.44 for predicting no change", "least_change_taken_as_resolved": "1.45 J/m²"}, "contact potential": {"bar": "missed, with an error in a change of 0.41 eV, against a bar of 0.30 and 0.82 for predicting no change", "least_change_taken_as_resolved": "0.45 eV"}}}, "warnings": ["Under this face, TiAlN₂'s ordered cell has planes with unlike shares of Al and Ti, where a random alloy's are alike. So its bare levels and the values belong to this ordering and ending, and needn't be the alloy's.", "TiAlN₂ is a small ordered cell, which stands for a crystal whose mixed atoms are usually disordered.", "Nothing tests how far the two crystals would react in time, or whether this interface could be grown. Other faces, endings or oxygen contents can give very different values."], "caution": "Some of these results are doubtful; see the notes after them.", "substrate": {"formula": "TiAlN2", "space_group": "P4/mmm", "lattice_lengths_A": [2.923, 2.923, 4.207], "face": "(001)", "cells_in_the_ending": 1, "outer_planes_before_relaxing": "TiN, AlN at 2.1 Å", "on_the_relaxed_bare_face": "each element's outermost atom lies at a depth of 0.0 Å for N, 0.0 Å for Ti and 2.1 Å for Al", "bare_work_function_eV": 1.67}, "film": {"formula": "LaNi2", "space_group": "Fd-3m", "lattice_lengths_A": [7.277, 7.277, 7.277], "face": "(110)", "cells_in_the_ending": 1, "outer_planes_before_relaxing": "Ni₂, La₂Ni₂ at 1.3 Å, Ni₂ at 2.6 Å", "on_the_relaxed_bare_face": "each element's outermost atom lies at a depth of 0.0 Å for La and 1.2 Å for Ni", "note": "The lattice lengths are the unstrained crystal's, and the bare levels the strained film's.", "bare_work_function_eV": 2.3}, "fit": "2 cells of LaNi₂(110) on 9 of TiAlN₂(001), with [1-12] along [100], in 76.9 Å² and 168 atoms; the film is strained by +4.4% and −1.6% in the plane and −1.2% along its normal", "values": {"work_of_separation_J_per_m2": 2.32, "shortest_distance_across_A": 1.91, "contact_potential_eV": 0.63}, "standard_errors": {}, "definitions": {"work_of_separation_J_per_m2": "The energy to part the interface into two relaxed slabs, with the film still strained.", "shortest_distance_across_A": "The shortest distance between an atom of the substrate and one of the film.", "contact_potential_eV": "The film's work function less the substrate's, on the bare faces that join."}, "search": ["the learned potential PET-MAD, with D3's dispersion, relaxed 32 placings of 4 pairs of endings, and has a work of separation of 2.44 J/m² for this one", "TiAlN₂ ends, before relaxing and in one cell of its face, in TiN, AlN at 2.1 Å", "LaNi₂ ends, before relaxing and in one cell of its face, in Ni₂, La₂Ni₂ at 1.3 Å, Ni₂ at 2.6 Å", "TiAlN₂'s indices are on its ordered cell's axes, and its (001) is the (100) face of its parent rock salt"], "other_endings": ["in the same DFT with LaNi₂ ending in La₂Ni₂, Ni₂ at 1.3 Å, La₂Ni₂ at 2.6 Å, which ranks 0.41 J/m² behind: contact potential +0.70 eV and work of separation 1.91 J/m², with a bare work function of 2.37 eV for LaNi₂ and Ni–N nearest across (its joined cell's furthest atom, of Ni, moved 2.17 Å; less sure, for a rearranged joined cell, a rearranged bare slab, the start of a reaction or of mixing and a slab that may have changed form)", "in the same DFT with TiAlN₂ ending in AlN, TiN at 2.1 Å, which ranks 0.60 J/m² behind: contact potential −0.31 eV and work of separation 1.72 J/m², with a bare work function of 2.61 eV for TiAlN₂ and Ni–N nearest across (its joined cell's furthest atom, of Ni, moved 0.59 Å; less sure, for a rearranged bare slab)"], "bonding": "shortest distance across 1.91 Å (Ni–N, the film's atom first); contacts within 1.17 times their covalent radii and 0.7 Å of both atoms' shortest: Ni–N 6.5 per nm² at 1.91–1.98 Å, Ni–Ti 7.8 per nm² at 2.44–3.16 Å, La–N 5.2 per nm² at 2.74–2.94 Å, La–Ti 7.8 per nm² at 3.23–3.35 Å", "structure": {"cell_A": [[-8.77, 0.0, 0.0], [-2.923, -8.77, 0.0], [0.0, 0.0, 38.4]], "symbols": "Al N Ti N Al N Ti N Al N Ti N Al N Ti N Al N Ti N Al N Ti N Al N Ti N Al N Ti N Al N Ti N Al N Ti N Al N Ti N Al N Ti N Al N Ti N Al N Ti N Al N Ti N Al N Ti N Al N Ti N Al N Ti N Al N Ti N Al N Ti N Al N Ti N Al N Ti N Al N Ti N Al N Ti N Al N Ti N Al N Ti N Al N Ti N La La Ni Ni Ni Ni La La Ni Ni Ni Ni La La Ni Ni Ni Ni La La Ni Ni Ni Ni La La Ni Ni Ni Ni La La Ni Ni Ni Ni La La Ni Ni Ni Ni La La Ni Ni Ni Ni La La Ni Ni Ni Ni La La Ni Ni Ni Ni", "substrate_atoms": 108, "positions_from_the_learned_potential_A": [[-8.77, -5.84, 7.47], [-7.31, -4.38, 7.38], [-7.31, -4.39, 9.54], [-8.77, -5.85, 9.55], [-8.77, -5.85, 11.62], [-7.31, -4.39, 11.62], [-7.31, -4.39, 13.71], [-8.77, -5.85, 13.69], [-8.76, -5.84, 15.81], [-7.31, -4.39, 15.78], [-7.3, -4.4, 17.98], [-8.76, -5.86, 17.8], [-8.77, -2.92, 7.47], [-7.31, -1.46, 7.38], [-7.31, -1.46, 9.54], [-8.77, -2.92, 9.55], [-8.77, -2.92, 11.62], [-7.31, -1.46, 11.62], [-7.31, -1.46, 13.71], [-8.77, -2.92, 13.69], [-8.76, -2.93, 15.81], [-7.32, -1.47, 15.78], [-7.31, -1.49, 17.94], [-8.76, -2.92, 17.77], [-5.85, -5.84, 7.47], [-4.39, -4.38, 7.38], [-4.39, -4.39, 9.54], [-5.85, -5.85, 9.55], [-5.85, -5.85, 11.62], [-4.39, -4.39, 11.62], [-4.38, -4.39, 13.71], [-5.85, -5.85, 13.69], [-5.84, -5.85, 15.8], [-4.38, -4.39, 15.76], [-4.37, -4.39, 17.87], [-5.84, -5.85, 17.78], [-5.85, -2.92, 7.47], [-4.39, -1.46, 7.38], [-4.39, -1.46, 9.54], [-5.85, -2.92, 9.55], [-5.85, -2.92, 11.62], [-4.39, -1.46, 11.62], [-4.38, -1.46, 13.71], [-5.85, -2.92, 13.69], [-5.86, -2.94, 15.79], [-4.39, -1.46, 15.76], [-4.38, -1.47, 17.87], [-5.85, -2.93, 17.74], [-8.77, -8.77, 7.47], [-7.31, -7.31, 7.38], [-7.31, -7.31, 9.54], [-5.85, -0.0, 9.55], [-5.85, 0.0, 11.62], [-7.31, -7.31, 11.62], [-7.31, -7.31, 13.71], [-5.85, -0.0, 13.69], [-5.85, -0.01, 15.79], [-7.31, -7.31, 15.76], [-7.32, -7.31, 17.86], [-5.85, -0.03, 17.76], [-2.92, -5.84, 7.47], [-1.47, -4.38, 7.38], [-1.46, -4.39, 9.54], [-2.92, -5.85, 9.55], [-2.92, -5.85, 11.62], [-1.46, -4.39, 11.62], [-10.23, -4.39, 13.71], [-2.92, -5.85, 13.69], [-2.93, -5.85, 15.8], [-10.23, -4.39, 15.76], [-1.48, -4.38, 17.87], [-2.93, -5.84, 17.8], [-2.92, -2.92, 7.47], [-1.47, -1.46, 7.38], [-1.46, -1.46, 9.54], [-2.92, -2.92, 9.55], [-2.92, -2.92, 11.62], [-1.46, -1.46, 11.62], [-1.46, -1.46, 13.71], [-2.92, -2.92, 13.69], [-2.91, -2.91, 15.79], [-1.45, -1.45, 15.78], [-1.45, -1.44, 17.94], [-2.91, -2.9, 17.75], [-5.85, -8.77, 7.47], [-4.39, -7.31, 7.38], [-4.39, -7.31, 9.54], [-2.92, -0.0, 9.55], [-2.92, 0.0, 11.62], [-4.39, -7.31, 11.62], [-4.38, -7.31, 13.71], [-5.84, -8.77, 13.69], [-5.83, -8.76, 15.79], [-4.38, -7.3, 15.78], [-4.39, -7.29, 17.98], [-5.83, -8.76, 17.74], [-2.92, -8.77, 7.47], [-10.24, -7.31, 7.38], [-10.23, -7.31, 9.54], [-0.0, -0.0, 9.55], [0.0, 0.0, 11.62], [-10.23, -7.31, 11.62], [-10.23, -7.31, 13.71], [-8.77, -0.0, 13.69], [-2.93, -8.77, 15.81], [-10.23, -7.31, 15.76], [-10.21, -7.31, 17.86], [-8.77, -0.0, 17.77], [-3.19, -5.41, 31.02], [-8.5, -6.26, 31.02], [-5.85, -5.83, 30.49], [-7.31, -3.64, 30.55], [-10.86, -7.98, 29.63], [-9.6, -3.7, 29.63], [-7.34, -5.26, 28.21], [-7.26, -2.04, 28.21], [-10.23, -5.84, 28.48], [-8.77, -8.03, 28.43], [-9.54, -3.66, 27.05], [-10.92, -8.01, 27.05], [-2.92, -5.24, 25.78], [-8.77, -6.42, 25.78], [-5.84, -5.83, 25.78], [-7.31, -3.64, 25.78], [-10.97, -8.01, 24.54], [-9.49, -3.66, 24.54], [-7.28, -5.25, 23.21], [-7.24, -1.98, 23.28], [-10.23, -5.84, 23.24], [-8.76, -7.96, 23.27], [-9.54, -3.7, 22.06], [-10.92, -7.98, 22.06], [-2.99, -5.6, 20.56], [-8.69, -6.1, 20.56], [-5.85, -5.86, 19.84], [-7.29, -3.67, 21.0], [-11.37, -8.47, 19.65], [-9.09, -3.22, 19.65], [-6.11, -1.03, 31.02], [-2.66, -1.87, 31.02], [-8.77, -1.45, 30.49], [-4.39, -8.03, 30.55], [-5.01, -3.6, 29.63], [-6.67, -8.08, 29.63], [-1.49, -0.87, 28.21], [-4.34, -6.42, 28.21], [-4.38, -1.45, 28.48], [-2.92, -3.64, 28.43], [-6.61, -8.05, 27.05], [-5.07, -3.62, 27.05], [-5.84, -0.86, 25.78], [-2.92, -2.04, 25.78], [-8.76, -1.44, 25.78], [-4.39, -8.03, 25.78], [-5.11, -3.65, 24.53], [-6.57, -8.02, 24.53], [-1.52, -0.93, 23.27], [-4.41, -6.43, 23.22], [-4.38, -1.45, 23.27], [-2.93, -3.71, 23.27], [-6.62, -8.11, 22.0], [-5.07, -3.56, 22.0], [-5.85, -0.5, 20.65], [-2.91, -2.43, 20.65], [-8.77, -1.46, 21.11], [-4.4, -8.02, 21.0], [-5.54, -3.19, 19.65], [-6.15, -8.52, 19.64]], "relaxed_positions_A": [[-8.77, -5.84, 7.47], [-7.31, -4.38, 7.38], [-7.31, -4.39, 9.54], [-8.77, -5.85, 9.55], [-8.77, -5.85, 11.62], [-7.31, -4.39, 11.62], [-7.31, -4.39, 13.72], [-8.77, -5.85, 13.7], [-8.76, -5.85, 15.83], [-7.31, -4.39, 15.8], [-7.31, -4.4, 18.02], [-8.76, -5.86, 17.84], [-8.77, -2.92, 7.47], [-7.31, -1.46, 7.38], [-7.31, -1.46, 9.54], [-8.77, -2.92, 9.55], [-8.77, -2.92, 11.62], [-7.31, -1.46, 11.62], [-7.31, -1.46, 13.71], [-8.77, -2.92, 13.7], [-8.77, -2.92, 15.83], [-7.31, -1.47, 15.8], [-7.31, -1.48, 18.01], [-8.77, -2.92, 17.78], [-5.85, -5.84, 7.47], [-4.39, -4.38, 7.38], [-4.39, -4.39, 9.54], [-5.85, -5.85, 9.55], [-5.85, -5.85, 11.62], [-4.39, -4.39, 11.62], [-4.38, -4.38, 13.72], [-5.85, -5.85, 13.7], [-5.85, -5.85, 15.83], [-4.38, -4.38, 15.79], [-4.36, -4.38, 17.94], [-5.85, -5.85, 17.81], [-5.85, -2.92, 7.47], [-4.39, -1.46, 7.38], [-4.39, -1.46, 9.54], [-5.85, -2.92, 9.55], [-5.85, -2.92, 11.62], [-4.39, -1.46, 11.62], [-4.38, -1.46, 13.71], [-5.85, -2.92, 13.7], [-5.85, -2.93, 15.82], [-4.38, -1.46, 15.79], [-4.38, -1.46, 17.95], [-5.86, -2.93, 17.78], [-8.77, -8.77, 7.47], [-7.31, -7.31, 7.38], [-7.31, -7.31, 9.54], [-5.85, -0.0, 9.55], [-5.85, 0.0, 11.62], [-7.31, -7.31, 11.62], [-7.31, -7.31, 13.72], [-5.85, -0.0, 13.7], [-5.85, -0.02, 15.83], [-7.31, -7.31, 15.79], [-7.33, -7.31, 17.94], [-5.86, -0.03, 17.82], [-2.92, -5.84, 7.47], [-1.47, -4.38, 7.38], [-1.46, -4.39, 9.54], [-2.92, -5.85, 9.55], [-2.92, -5.85, 11.62], [-1.46, -4.39, 11.62], [-10.23, -4.39, 13.72], [-2.92, -5.85, 13.7], [-2.93, -5.85, 15.83], [-10.23, -4.39, 15.79], [-1.47, -4.39, 17.95], [-2.93, -5.83, 17.84], [-2.92, -2.92, 7.47], [-1.47, -1.46, 7.38], [-1.46, -1.46, 9.54], [-2.92, -2.92, 9.55], [-2.92, -2.92, 11.62], [-1.46, -1.46, 11.62], [-1.46, -1.46, 13.71], [-2.92, -2.92, 13.7], [-2.92, -2.91, 15.83], [-1.46, -1.46, 15.8], [-1.46, -1.44, 18.01], [-2.91, -2.89, 17.82], [-5.85, -8.77, 7.47], [-4.39, -7.31, 7.38], [-4.39, -7.31, 9.54], [-2.92, -0.0, 9.55], [-2.92, 0.0, 11.62], [-4.39, -7.31, 11.62], [-4.38, -7.3, 13.72], [-5.85, -8.77, 13.7], [-5.84, -8.76, 15.82], [-4.38, -7.3, 15.8], [-4.39, -7.29, 18.02], [-5.84, -8.76, 17.78], [-2.92, -8.77, 7.47], [-10.24, -7.31, 7.38], [-10.23, -7.31, 9.54], [-0.0, -0.0, 9.55], [0.0, 0.0, 11.62], [-10.23, -7.31, 11.62], [-10.23, -7.31, 13.72], [-8.77, 0.0, 13.7], [-2.92, -8.77, 15.83], [-10.23, -7.3, 15.79], [-10.22, -7.3, 17.95], [-8.77, -0.0, 17.78], [-3.19, -5.42, 31.12], [-8.5, -6.27, 31.12], [-5.85, -5.84, 30.59], [-7.31, -3.65, 30.65], [-10.86, -7.99, 29.73], [-9.6, -3.71, 29.73], [-7.34, -5.27, 28.31], [-7.26, -2.04, 28.31], [-10.23, -5.85, 28.58], [-8.77, -8.04, 28.53], [-9.54, -3.67, 27.15], [-10.92, -8.02, 27.15], [-2.92, -5.25, 25.88], [-8.77, -6.43, 25.88], [-5.84, -5.84, 25.88], [-7.31, -3.65, 25.88], [-10.97, -8.01, 24.63], [-9.49, -3.67, 24.63], [-7.3, -5.28, 23.29], [-7.25, -2.02, 23.39], [-10.23, -5.84, 23.36], [-8.76, -7.98, 23.37], [-9.54, -3.72, 22.14], [-10.93, -7.97, 22.14], [-2.99, -5.64, 20.58], [-8.7, -6.05, 20.58], [-5.85, -5.85, 19.8], [-7.28, -3.65, 21.09], [-11.45, -8.54, 19.66], [-9.01, -3.15, 19.66], [-6.11, -1.04, 31.12], [-2.66, -1.88, 31.12], [-8.77, -1.46, 30.59], [-4.39, -8.03, 30.65], [-5.01, -3.6, 29.73], [-6.67, -8.09, 29.73], [-1.49, -0.88, 28.31], [-4.34, -6.43, 28.31], [-4.38, -1.46, 28.58], [-2.92, -3.65, 28.53], [-6.61, -8.06, 27.15], [-5.07, -3.63, 27.15], [-5.84, -0.87, 25.88], [-2.92, -2.05, 25.88], [-8.76, -1.45, 25.88], [-4.39, -8.04, 25.88], [-5.12, -3.67, 24.61], [-6.57, -8.01, 24.61], [-1.52, -0.89, 23.39], [-4.39, -6.4, 23.29], [-4.38, -1.46, 23.37], [-2.93, -3.71, 23.37], [-6.62, -8.15, 22.07], [-5.07, -3.53, 22.07], [-5.87, -0.47, 20.72], [-2.9, -2.45, 20.72], [-8.77, -1.46, 21.23], [-4.41, -8.03, 21.08], [-5.58, -3.18, 19.68], [-6.11, -8.52, 19.68]], "largest_force_eV_per_A": 0.024}, "notes_on_the_results": {"warnings": ["Alone, the slab of LaNi₂ has rearranged, moving an atom of Ni by 2.7 Å. Its bare levels are that slab's, and the work is measured against it."]}, "run_times": ["structure search with the learned potential PET-MAD and D3 (168 atoms): 452 s on 16 vCPUs (Intel Xeon).", "r²SCAN+rVV10 relaxation of a slab in our DFT code, 6 runs (60 to 168 atoms): 136 to 855 s each on 16 vCPUs (Intel Xeon).", "r²SCAN+rVV10 single point of a slab in our DFT code, 6 runs (60 to 168 atoms): 128 to 493 s each on 16 vCPUs (Intel Xeon).", "r²SCAN+rVV10 relaxation of a slab in our DFT code (60 atoms): 445 s on 16 vCPUs (Intel Xeon).", "r²SCAN+rVV10 single point of a slab in our DFT code (60 atoms): 694 s on 16 vCPUs (Intel Xeon)."]}